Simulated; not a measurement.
{"formula": "PrCd2", "space_group": "P6/mmm", "property": "electric field gradients and quadrupole couplings", "method": {"name": "r²SCAN", "program": "our DFT code", "known_error": "In our tests on 74 crystals, 83 quadrupole couplings of various elements lay typically 10% from the measured ones, and within 25% four times in five, though small ones can be far off."}, "notes": ["The gradients are for atoms at rest. Vzz is the tensor's principal value of largest size.", "In our tests on five metals of lanthanides with 4f in the core, each relaxed in both codes, our DFT code's and VASP's gradients at atoms other than the lanthanide and Pt differed by up to a quarter, and small ones and their asymmetries by more.", "The remaining notes are on the crystal's structure and ground state.", "A measured crystal that otherwise matches it is reported with a distortion to a lower symmetry, which the calculated one lacks.", "Pr is calculated as trivalent, with its 4f electrons held in the core, so their moment and levels are left out. Its PAW file is pslibrary's, regenerated with an added f projector that was set by agreement with VASP."], "values": {"sites": {"Pr": {"Vzz_1e21_V_per_m2": null}, "Cd": {"Vzz_1e21_V_per_m2": 12.1, "asymmetry": 0.0, "Vzz_axis": "along c"}}}, "structure": {"cell": {"a": 5.037, "c": 3.561}, "sites": [["Pr", "1a", 0, 0, 0], ["Cd", "2d", "1/3", "2/3", 0.5]], "relaxed_in": "r²SCAN", "starting_structure": "a measured one from the Crystallography Open Database"}, "ground_state": {"method": "r²SCAN", "program": "our DFT code", "energy_above_hull_meV_per_atom": 0, "magnetic_order_without_4f_moments": "none"}, "notes_on_the_results": {"notes": ["In 10²¹ V/m², Vzz comes out as +4.15 (asymmetry 0.00) at Pr. That isn't given as a value, since the 4f electrons are frozen as a round shell, which leaves out their own gradient.", "The remaining notes are on the crystal's structure and ground state.", "The crystal's relaxation began in space group P-3m1 with 3 atoms in the primitive cell, and ended within 0.03 Å of the higher symmetry of space group P6/mmm.", "An estimate puts this formula's other structure higher. It rests on a stored DFT result in VASP's r²SCAN, shifted by a fit to the scale of our DFT code's r²SCAN. Only the shift depends on a structure that a learned potential relaxed."]}, "run_times": {"this_property": ["Our DFT code, r²SCAN single point with electric field gradients (3 atoms, 15,004 k-points): 17 s on 16 vCPUs (AMD EPYC).", "Our DFT code, r²SCAN single point with electric field gradients (3 atoms, 5,888 k-points): 24 s on 4 vCPUs (AMD EPYC).", "Together these used 6.1 vCPU-minutes."]}}